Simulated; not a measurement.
{"formula": "ZrW6Mo5", "space_group": "Immm", "property": "optical response and colour of a metal", "method": {"name": "r²SCAN", "program": "dft", "known_error": "In our tests on 21 metals, its reflectance near 633 nm missed the measured one by 4 percentage points in the median, but by 19 to 28 in copper, TiN and AuAl₂, and in an earlier test by 38 in VN."}, "notes": ["The spectrum is that of independent particles, without local fields or spin–orbit coupling. The free electrons' damping isn't calculated, but taken as 0.1 eV. The transitions between bands are smeared by 0.1 eV, and their lifetimes, which would smooth peaks and dips, are left out.", "A reflectance is a flat surface's at normal incidence, and the colour is that of its mirror reflection in daylight. They and ε are means over polarisations. The film is free-standing and has that mean ε, and the sunlight is AM1.5G. The sphere is far smaller than the wavelength, and a value for a range is a mean over photon energy.", "The lowest plasmon is taken as the first energy at which ε₁ rises through zero with an ε₂ under 2, or under 5 if that zero is sharp. The strongest peak of energy loss can lie far higher. Over 8 eV ε₁ often grazes zero, so the plasmon can be many eV wide, and another zero could have counted. Its energy hasn't been tested against measurement."], "structure": {"cell": {"a": 4.503, "b": 6.375, "c": 13.502}, "sites": [["Zr", "2a", 0, 0, 0], ["W", "4h", 0, 0.2432, 0.5], ["W", "8l", 0, 0.2534, 0.1696], ["Mo", "2d", 0.5, 0, 0.5], ["Mo", "4i", 0, 0, 0.3335], ["Mo", "4j", 0.5, 0, 0.1682]], "relaxed_in": "r²SCAN", "starting_structure": "a calculated one from the Alexandria database"}, "values": {"unscreened_plasma_energy_of_free_electrons_eV": 6.06, "least_unscreened_plasma_energy_over_polarisations_eV": 5.76, "polarisation_of_plasmon_and_onset": "none, as they are those of the mean ε", "lowest_plasmon_eV": 15.25, "interband_onset_eV": null, "reflectance_percent": {"450 nm": 56, "550 nm": 56, "633 nm": 59, "650 nm": 59}, "permittivity_at_633_nm": {"ε1": -1.2, "ε2": 26}, "interband_ε2": {"0.5 eV": 87, "0.75 eV": 38, "1 eV": 34, "1.25 eV": 33, "1.5 eV": 31, "2 eV": 25, "3 eV": 22, "5 eV": 22}, "plasmonic_quality_−ε1/ε2_at_633_nm": 0.05, "colour_CIELAB": {"L*": 80, "a*": 2, "b*": 0, "C*": 2}, "sunlight_absorbed_by_an_opaque_piece_percent": 35, "daylight_through_a_10_nm_film_percent": 17, "width_of_hyperbolic_range_eV": 0.0, "absorption_of_a_small_sphere_in_water_um2_per_um3": {"400 to 700 nm": 10, "700 to 1350 nm": 4.1}, "mean_interband_ε2_from_800_to_2500_nm": 39}, "ground_state": {"method": "r²SCAN", "program": "dft", "energy_above_hull_meV_per_atom": 66, "magnetic_order": "none"}, "notes_on_the_results": {"notes": ["The free electrons' plasma energy is 6.06 eV (6.2 along a, 6.2 along b and 5.8 along c). The mean ε₁ first rises through zero at 2.08 eV, but with an ε₂ of 25 that is too damped to count as a plasmon. The lowest zero that is sharp, or has little loss, is the plasmon at 15.25 eV.", "The mean ε₂ of the transitions between bands is already over 1 at 0.3 eV, the lowest energy that is looked at, so no onset is given. A clear window, in which it stays under 1 just above the plasmon, is looked for only where the plasmon lies under 5 eV.", "The absorption of a small sphere of it in water has no strong, clear peak between 0.5 and 5 eV, but rises to 24 μm² per μm³ by 5 eV. The sphere's plasmon needs ε₁ near −3.5 and a small ε₂.", "From 2.78 eV to 3.51 eV, ε₁ is negative for one polarisation and positive for another, and that is the widest of several such stretches. But to count as hyperbolic it has to be larger in size than ε₂ in both, and no such range is 0.05 eV wide. Within that stretch it comes nearest at 2.92 eV, where ε is 1.3 + 23i along a, −1.1 + 22i along b and −0.26 + 23i along c."]}, "run_times": {"this_property": ["r²SCAN single point with independent-particle optics (12 atoms, 320 k-points, 160-point k-mesh for the optics, 203 bands, k·p interpolation between the k-points): 4.2 min on 4 vCPUs (Intel Xeon)."]}}